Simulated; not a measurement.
{"formula": "Ge", "crystal": "Ge", "space_group": "Fd-3m", "property": "how much a point defect lowers the lattice thermal conductivity", "of": {"defect": "Ir on Ge's site", "site": "8a (0.125, 0.125, 0.125)", "charge": 0, "unpaired_electrons": 1, "guest's_distance_from_that_site_in_r²SCAN_Å": 0.05, "masses_amu": {"Ir": 192.2, "Ge": 72.6}, "1e20_per_cm3_as_percent_of_the_atoms": 0.23}, "series": ["Defects on Ge's site in Ge, at a charge of 0, as scatterers of heat", "Ir on Ge's site in Ge, at each charge, as a scatterer of heat", "Ir on Ge's site in different crystals, at a charge of 0, as a scatterer of heat"], "method": {"programs": "VASP 6.6.1 for the forces, phono3py 4.13 for three-phonon scattering and the Boltzmann equation, FourPhonon 1.3 for four-phonon scattering, and our own scripts for the sum over the three lowest branches, isotope scattering (by Tamura's formula), relaxations, force constants and T-matrix", "steps": ["The defect's spin and starting structure were taken from a separate search of ours in VASP, among several structures. By that search's energies in r²SCAN, set against HSE06's band edges, this is its stable charge for Fermi levels from 0.12 to 0.44 eV above the valence-band top, in a gap of 0.76 eV.", "It was relaxed in r²SCAN in supercells of 64 and 216 sites, and from r²SCAN's structure in HSE06 and in PBEsol in 64, each at that method's own lattice constants, with its spin held. Since one k-point can distort a defect in the small supercell, r²SCAN relaxed it there with 4 symmetric ones, and the force that one alone then leaves was taken out of the other two methods' relaxations. Its distances and stretching constants are given for the large supercell in r²SCAN, and for the small one in the other two. ", "In each of those, force constants were calculated for the guest and its first neighbours, and for any far-moved or spin-bearing atoms and their neighbours, by moves of ±0.02 Å, with symmetry used for equivalent atoms. In r²SCAN's small supercell that was done for the nearest 17 atoms, out to about the second neighbours, and every method takes the outer ones' part from there. HSE06 and PBEsol take the change from the small supercell to the large one from r²SCAN. Further out, to about 11 Å, the change in the force constants comes from the defect's strain and the pure crystal's third-order constants.", "Each phonon's rate of scattering is the T-matrix's, which holds to all orders for one defect in an endless crystal (after Mingo and others, 2010). It's averaged over the defect's orientations, multiplied by the concentration, and added to the phonon's other rates. A rate that is given for a frequency is a weighted mean over the phonons within about 12% of it, each scaled to it as the fourth power (or within about 20% and as the square, for the pure crystal's). So near a sharp resonance it can be far from the rate at that very frequency. Mass and bonds interfere, so their separate parts don't add up to the whole. A resonance here is a frequency at which one scattering channel's phase shift rises through an odd multiple of π/2, where that channel scatters as strongly as it can. It may be sharp or very broad, and is counted only if the shift goes on by at least 0.1π before it falls back. The shifts are found with the crystal's spectrum smoothed over about 0.2% of its highest frequency, so a resonance that needs a sharper feature of that spectrum, such as a flat band's edge, isn't counted. In 200 tests on coarser grids of frequencies and wavevectors, 96% gave the same result within 3%. In the others the lowest resonance moved by up to 60%, or was found on only one grid.", "The pure crystal was relaxed in each method, at 0 K and with no thermal expansion. HSE06's was relaxed in r²SCAN with the hybrid's change in the forces and stress added, as found in a supercell of 64 atoms.", "Its harmonic force constants come from moving each atom by ±0.02 Å, in r²SCAN in a supercell of 216 atoms. HSE06's and PBEsol's are those, plus the method's own difference from r²SCAN in 64 atoms. Each supercell has one k-point, away from Γ, and a cutoff of 420 eV. The host's Ge has its d shell in the PAW core.", "Its third- and fourth-order constants were fitted to the forces in small, randomly shaken supercells, in r²SCAN and in PBEsol. HSE06 has no fit of its own. It takes r²SCAN's, with the third order multiplied by 1.01, the ratio of the two methods' cubic forces in one shaken supercell.", "The conductivity is the lattice's alone, with three-phonon, four-phonon and natural isotope scattering, and is a mean over directions unless one is named. Relaxation times were summed over a mesh of 29,791 wavevectors, except in the three lowest branches, which our own script summed over 6,000 distinct ones that crowd towards Γ. There the three- and four-phonon rates are interpolated, with the three-phonon ones near Γ calculated on meshes two and four times as fine. For longer waves than were calculated, both are taken to fall as the square of the frequency. What the full solution of the Boltzmann equation adds to the relaxation times' result was taken from a mesh of 9,261 wavevectors, and the tunnelling between branches was added."], "known_error": "This method missed our pass mark against measurements at 300 K. For 11 impurities that give few free carriers, r²SCAN's added thermal resistivity is typically off by a factor of 1.6, either way, where the mark was 1.5. The worst three are off by 2.5 to 3, and the conductivity itself typically by 22%. Of 21 pairs of their samples that differ clearly, 15 are in the right order. A twelfth impurity gave no result. The change in the force constants is cut off beyond the nearest atoms, in every method alike. Against r²SCAN's own forces for a frozen sound wave, on ten dopants, that put the bonds' part of the scattering off by about 10% in the middle of the acoustic band, and by a typical factor of 1.5 (2.7 at worst) at the lowest frequencies tested, either way. Against published calculations of 12 defects, r²SCAN's added resistivity is within 40% for nine. For three shallow dopants it's about two to four times smaller than theirs, which we haven't explained."}, "results": {"r²SCAN": {"mean_conductivity_at_300_K_W_per_m_K": {"pure": 57.9, "1e17 per cm³": 57.7, "1e18 per cm³": 56.2, "1e19 per cm³": 47.8, "1e20 per cm³": 27.8, "1e21 per cm³": 9.43}, "defects_per_cm3_that_lower_it_by": {"a tenth": 4.4e+18, "half": 8.9e+19}, "with_1e20_defects_per_cm3": {"fall_at_300_K_percent": 52, "added_thermal_resistivity_at_300_K_m_K_per_kW": 19, "conductivity_at_300_K_with_part_of_the_scattering_W_per_m_K": {"the change of mass alone": 37.9, "the change of the bonds alone": 32.4}, "other_conductivities_W_per_m_K": {"at 200 K": {"pure": 90.7, "with_defects": 36.8}, "at 400 K": {"pure": 42.4, "with_defects": 22.6}, "at 600 K": {"pure": 27.0, "with_defects": 16.5}, "with boundaries that limit free paths to 20 nm, at 300 K": {"pure": 8.64, "with_defects": 6.32}, "with boundaries that limit free paths to 100 nm, at 300 K": {"pure": 19.9, "with_defects": 11.2}, "with boundaries that limit free paths to 1000 nm, at 300 K": {"pure": 37.5, "with_defects": 17.1}}, "below_which_half_of_the_heat_is_carried_by_relaxation_times_at_300_K": {"frequency_THz": {"pure": 1.7}, "free_path_nm": {"pure": 270}}, "mean_scattering_rates_of_phonons_at_300_K_per_ns": {"0.5 THz": {"by_the_defects": 0.16, "by_their_mass_alone": 0.032, "by_their_bonds_alone": 0.12, "in_the_pure_crystal": 0.72}, "1 THz": {"by_the_defects": 4.1, "by_their_mass_alone": 0.74, "by_their_bonds_alone": 3.0, "in_the_pure_crystal": 3.2}, "1.5 THz": {"by_the_defects": 110, "by_their_mass_alone": 10, "by_their_bonds_alone": 54, "in_the_pure_crystal": 8.7}, "2 THz": {"by_the_defects": 100, "by_their_mass_alone": 63, "by_their_bonds_alone": 61, "in_the_pure_crystal": 21}, "3 THz": {"by_the_defects": 64, "by_their_mass_alone": 23, "by_their_bonds_alone": 53, "in_the_pure_crystal": 58}, "4 THz": {"by_the_defects": 20, "by_their_mass_alone": 9.3, "by_their_bonds_alone": 11, "in_the_pure_crystal": 55}}}, "lowest_resonance": {"frequency_THz": 1.6}, "the_guest's_neighbours": [{"to": "4 Ge", "distance_Å": 2.38, "stretching_constant_eV_per_Å2": 10.3}], "Ge's_neighbours_in_the_pure_crystal": [{"to": "4 Ge", "distance_Å": 2.46, "stretching_constant_eV_per_Å2": 6.8}], "principal_stiffnesses_against_moving_that_atom_alone_eV_per_Å2": {"Ir": [16.8, 16.8, 18.4], "Ge in the pure crystal": [11.7, 11.7, 11.7]}}, "HSE06": {"no_result": "By the symmetry of its structure in HSE06, some of the guest's principal stiffnesses should be equal, but they came out 11% apart. So the force constants that HSE06 takes from r²SCAN don't fit that structure, and no values are given."}, "PBEsol": {"mean_conductivity_at_300_K_W_per_m_K": {"pure": 48.4, "1e17 per cm³": 48.3, "1e18 per cm³": 47.2, "1e19 per cm³": 40.7, "1e20 per cm³": 24.5, "1e21 per cm³": 8.87}, "defects_per_cm3_that_lower_it_by": {"a tenth": 5.2e+18, "half": 1e+20}, "with_1e20_defects_per_cm3": {"fall_at_300_K_percent": 49, "added_thermal_resistivity_at_300_K_m_K_per_kW": 20, "conductivity_at_300_K_with_part_of_the_scattering_W_per_m_K": {"the change of mass alone": 33.0, "the change of the bonds alone": 28.3}, "other_conductivities_W_per_m_K": {"at 200 K": {"pure": 77.1, "with_defects": 33.2}, "at 400 K": {"pure": 35.0, "with_defects": 19.7}, "at 600 K": {"pure": 21.8, "with_defects": 14.0}, "with boundaries that limit free paths to 20 nm, at 300 K": {"pure": 7.3, "with_defects": 5.39}, "with boundaries that limit free paths to 100 nm, at 300 K": {"pure": 16.0, "with_defects": 9.34}, "with boundaries that limit free paths to 1000 nm, at 300 K": {"pure": 30.3, "with_defects": 14.5}}, "below_which_half_of_the_heat_is_carried_by_relaxation_times_at_300_K": {"frequency_THz": {"pure": 1.4}, "free_path_nm": {"pure": 370}}, "mean_scattering_rates_of_phonons_at_300_K_per_ns": {"0.5 THz": {"by_the_defects": 0.21, "by_their_mass_alone": 0.042, "by_their_bonds_alone": 0.17, "in_the_pure_crystal": 0.77}, "1 THz": {"by_the_defects": 5.9, "by_their_mass_alone": 1.1, "by_their_bonds_alone": 4.3, "in_the_pure_crystal": 3.5}, "1.5 THz": {"by_the_defects": 140, "by_their_mass_alone": 30, "by_their_bonds_alone": 87, "in_the_pure_crystal": 12}, "2 THz": {"by_the_defects": 80, "by_their_mass_alone": 41, "by_their_bonds_alone": 58, "in_the_pure_crystal": 34}, "3 THz": {"by_the_defects": 69, "by_their_mass_alone": 20, "by_their_bonds_alone": 64, "in_the_pure_crystal": 80}, "4 THz": {"by_the_defects": 22, "by_their_mass_alone": 15, "by_their_bonds_alone": 6.4, "in_the_pure_crystal": 99}}}, "lowest_resonance": {"frequency_THz": 1.5}, "the_guest's_neighbours": [{"to": "1 Ge", "distance_Å": 2.36, "stretching_constant_eV_per_Å2": 11.0}, {"to": "3 Ge", "distance_Å": 2.37, "stretching_constant_eV_per_Å2": 10.1}], "Ge's_neighbours_in_the_pure_crystal": [{"to": "4 Ge", "distance_Å": 2.47, "stretching_constant_eV_per_Å2": 6.6}], "principal_stiffnesses_against_moving_that_atom_alone_eV_per_Å2": {"Ir": [16.6, 16.6, 18.1], "Ge in the pure crystal": [10.9, 10.9, 10.9]}}}, "agreement": "At 300 K, 1e20 of these defects per cm³ lower the mean conductivity by 52% in r²SCAN and 49% in PBEsol. So the methods agree closely on the added resistivity, whose largest value is 1.07 times the smallest. Beside that of the Ge that it replaces, the guest's mean stiffness is 48% higher in r²SCAN and 57% higher in PBEsol. In r²SCAN the changes of mass and of the bonds scatter about equally; in PBEsol the change of the bonds alone scatters more than that of mass. The lowest resonance is at 1.6 THz in r²SCAN and 1.5 THz in PBEsol.", "structure": {"host": {"cell_in_Å": {"r²SCAN": {"a": 5.68}, "HSE06": {"a": 5.675}, "PBEsol": {"a": 5.701}}, "sites_in_r²SCAN": [["Ge", "8a", 0.125, 0.125, 0.125]], "origin_choice": 2, "starting_structure": "a measured one from the Crystallography Open Database"}, "the_guest's_place_in_r²SCAN_as_fractions_of_the_cell": [0.12, 0.13, 0.13], "nearby_atoms_in_r²SCAN_in_Å_from_the_guest_with_x_along_a_and_y_in_the_plane_of_a_and_b": [["Ir", 0.0, 0.0, 0.0], ["Ge", 1.41, -1.41, 1.29], ["Ge", 1.41, 1.29, -1.41], ["Ge", -1.29, -1.41, -1.41], ["Ge", -1.38, 1.38, 1.38], ["Ge", -2.78, -2.84, -0.02], ["Ge", 2.84, 2.78, -0.03], ["Ge", 0.03, 2.78, -2.85], ["Ge", -2.78, -0.02, -2.84], ["Ge", 0.03, -2.85, 2.78], ["Ge", 2.84, -0.03, 2.78], ["Ge", 0.01, 2.82, 2.82], ["Ge", -2.82, -0.01, 2.82], ["Ge", -2.82, 2.82, -0.01], ["Ge", 0.04, -2.88, -2.88], ["Ge", 2.88, -0.04, -2.88], ["Ge", 2.88, -2.88, -0.04]]}, "notes": {"on all the methods": ["These values are for this defect alone, spread at random, with no clusters or precipitates. The higher concentrations may be far more than the crystal can dissolve.", "Scattering by the defect's spin, or by its hopping between equivalent distortions, is left out.", "Spin–orbit coupling is left out.", "In r²SCAN, the added resistivity at 1e20 per cm³ changes by 2.3% without the finest mesh of wavevectors, by relaxation times, and by 1.5% if the second neighbours' own force constants come from the strain alone.", "In the small supercell, one k-point leaves a force of up to 0.35 eV/Å in r²SCAN on the structure that was relaxed with several. So the defect feels its periodic images strongly there, and the other methods' differences from r²SCAN are less sure.", "The pure crystal's band gap closes, or nearly so, at Γ in PBEsol. The supercells' k-points avoid Γ, and have a gap.", "The pure crystal's own force constants and scattering rates were calculated once beforehand, in 178 core-hours, which the runs below leave out."], "on PBEsol": ["Its highest filled level lies only 0.39 eV below the lowest empty one of that spin. The force constants are sensitive to that gap, and phonons may also scatter by exciting the electrons, which is left out."]}, "run_times": ["r²SCAN relaxation in VASP, 3 runs (64 to 216 atoms): 427 to 1,880 s each on 32 vCPUs (AMD EPYC, Intel Xeon).", "r²SCAN relaxation in VASP (64 atoms): 147 s on 16 vCPUs (AMD EPYC).", "r²SCAN force constants in VASP, 2 runs (64 atoms): 565 to 1,729 s each on 16 vCPUs (Intel Xeon).", "the change in the force constants, and the supercell's stability, 4 runs: 2 to 3 s each on 4 vCPUs (AMD EPYC, Intel Xeon).", "r²SCAN force constants in VASP, 3 runs (216 atoms): 1,903 to 4,614 s each on 32 vCPUs (AMD EPYC, Intel Xeon).", "the T-matrix, and the Boltzmann equation in phono3py, 3 runs: 277 to 379 s each on 16 vCPUs (AMD EPYC, Intel Xeon).", "the scattering's phase shifts, for any resonances, 3 runs: 71 to 108 s each on 16 vCPUs (AMD EPYC).", "HSE06 relaxation in VASP (64 atoms): 930 s on 16 vCPUs (Intel Xeon).", "HSE06 single point, with the orbitals' phases, in VASP (64 atoms): 430 s on 16 vCPUs (AMD EPYC).", "HSE06 force constants in VASP, 3 runs (64 atoms): 1,489 to 1,965 s each on 16 vCPUs (AMD EPYC, Intel Xeon).", "PBEsol relaxation in VASP (64 atoms): 152 s on 16 vCPUs (Intel Xeon).", "PBEsol force constants in VASP (64 atoms): 551 s on 16 vCPUs (Intel Xeon)."]}